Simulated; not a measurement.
{"formula": "BaCa2CuF8", "space_group": "P-1", "property": "magnetic ground state among collinear orders", "method": {"name": "r²SCAN+U (U = 3 eV on Cu)", "program": "dft", "known_error": "It can choose the wrong order, or give one to a crystal that really has none, and on three antiferromagnets of divalent Cu in our tests, r²SCAN with a U made the strongest coupling 1.3 to 1.9 times the measured one. Its competing phases and elements may have used any of our builds. Put on one zero, their energies agreed within 0.13 meV per atom in nine of ten, but about one magnetic run in fifty ended in another state."}, "notes": ["The moments are spins alone, and a site's is that within a sphere whose radius is about 0.4 of its atom's shortest bond.", "A label such as F2 counts that element's sites, in the structure's order.", "In our tests on five chlorides and bromides, the gap in r²SCAN with a U was up to 1.5 eV too narrow. We have tested no fluoride, whose gap may be several eV too narrow."], "caution": "Some of these results are doubtful; see the notes after them.", "values": {"magnetic_order": "antiferromagnetic", "kind_of_order_is_decided_in_this_method": false, "net_moment_μB_per_formula_unit": 0.0, "site_moments_μB": {"Cu": [0.78, -0.78], "F2": [0.05, -0.05], "F3": [0.05, -0.05]}, "list_of_orders": [{"order": "the ground state's order (spins opposed in none of the Cu–Cu pairs at 4.30 Å, all at 5.47 Å and all at 7.67 Å)", "energy_meV_per_magnetic_atom": -0.4}, {"order": "spins opposed in all of the Cu–Cu pairs at 4.30 Å, none at 5.47 Å and all at 7.67 Å", "energy_meV_per_magnetic_atom": -0.4}, {"order": "spins opposed in all of the Cu–Cu pairs at 4.30 Å, none at 5.47 Å and none at 7.67 Å", "energy_meV_per_magnetic_atom": -0.4}, {"order": "spins opposed in none of the Cu–Cu pairs at 4.30 Å, all at 5.47 Å and none at 7.67 Å", "energy_meV_per_magnetic_atom": -0.4}, {"order": "parallel spins", "energy_meV_per_magnetic_atom": 0}]}, "structure": {"cell": {"a": 4.297, "b": 5.472, "c": 7.67, "alpha": 89.72, "beta": 84.87, "gamma": 87.16}, "sites": [["Ba", "1a", 0, 0, 0], ["Ca", "2i", 0.4425, 0.5008, 0.2611], ["Cu", "1b", 0, 0, 0.5], ["F", "2i", 0.0629, 0.3603, 0.7601], ["F", "2i", 0.2002, 0.1313, 0.2987], ["F", "2i", 0.3233, 0.7394, 0.5095], ["F", "2i", 0.4962, 0.7299, 0.9993]], "relaxed_in": "r²SCAN+U (U = 3 eV on Cu)", "starting_structure": "a calculated one from the Alexandria database"}, "ground_state": {"method": "r²SCAN+U", "program": "dft", "energy_above_hull_meV_per_atom": 89}, "notes_on_the_results": {"notes": ["By their coarse meshes of k-points, the list's energies can be several meV off.", "The lowest orders that were compared lie within 1 meV per magnetic atom of each other, so in this method the crystal would order only below about 10 K, if at all, unless other pairs of spins couple more strongly.", "The magnetic order is undecided, since the lowest states are too close to rank with confidence. One of them has a net moment of 1.0 μB per formula unit, and the values are for another. Spins are parallel out to 4.30 Å, and opposed in all of the Cu–Cu pairs at 5.47 Å and in all at 6.79 Å. The spins form alternating (011) layers, 4.4 Å apart.", "This is the lowest state found from nine collinear starts. The list's distances and energies, per Cu, are from rougher runs with fewer k-points, on the structure relaxed from parallel spins. With the full k-points, and relaxed only where that promised a gain, this state lies 0.4 meV per Cu below parallel spins. Relaxing this order promised next to no gain, so its structure is the one to which the parallel start relaxed. The gap depends on the order: in r²SCAN+U and on the same k-points, another state, with a net moment of 1.0 μB per formula unit, has a gap that is 0.13 eV narrower. The list leaves out further states, from 0.0 up.", "The electrons with a U may settle in several states, and this is the lowest that a search found in this cell."]}}